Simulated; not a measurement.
{"formula": "LaPtSb", "space_group": "F-43m", "property": "band gap under pressure", "method": {"name": "r²SCAN+rVV10, from cells of slightly less and more volume with the shape and atoms relaxed, at 0 K", "program": "dft", "known_error": "In our tests of r²SCAN on nine mostly stiff crystals without moments, the gap's dE/d ln V was on average 1.0 eV from the measured one and its dE/dP 7 meV per GPa, though a soft crystal's error per GPa can be many times that."}, "notes": ["The remaining notes are on the crystal's structure and ground state.", "The ground state's two gaps alone don't show whether spin–orbit coupling has inverted the bands.", "Without spin–orbit coupling, a narrow gap in r²SCAN+rVV10 of a compound of Sb, Te, Hg or Tl can be too wide as well as too narrow.", "With spin–orbit coupling a gap in r²SCAN+rVV10 is usually too narrow, unless the bands are inverted, so it needn't be nearer the real one than the gap without."], "caution": "Some of these results are doubtful; see the notes after them.", "values": {"gap_slope_with_pressure_meV_per_GPa": 65.5, "gap_slope_with_log_volume_eV": -6.29, "least_direct_gap_slope_with_log_volume_eV": -6.29, "hydrostatic_bulk_modulus_GPa": 95.9}, "structure": {"cell": {"a": 6.809}, "sites": [["La", "4a", 0, 0, 0], ["Pt", "4c", 0.25, 0.25, 0.25], ["Sb", "4b", 0.5, 0.5, 0.5]], "relaxed_in": "r²SCAN+rVV10", "starting_structure": "a calculated one from the Alexandria database"}, "ground_state": {"method": "r²SCAN+rVV10", "program": "dft", "energy_above_hull_meV_per_atom": 55, "band_gap_eV": 0.4, "band_gap_with_spin_orbit_eV": 0.22, "magnetic_order": "none"}, "notes_on_the_results": {"notes": ["With 2% less and more volume (steps of 0.02 in ln V), and the shape and atoms relaxed, the pressure changes by +2.01 and −1.83 GPa, which is a bulk modulus of 95.9 GPa.", "The r²SCAN+rVV10 gap changes by +127 meV when squeezed and by −124 meV when stretched, so dE/d ln V is −6.29 eV and dE/dP is 65.5 meV per GPa.", "The gap stays direct, so the least direct gap has nearly the same slope.", "Spin–orbit coupling may invert the bands, and these values, which leave it out, could then be far off.", "The remaining notes are on the crystal's structure and ground state.", "The crystal lies 55 meV per atom above another structure of this formula, one built by analogy with a form of PrPtSb, in space group P6_3mc."]}, "run_times": {"this_property": ["r²SCAN+rVV10 relaxation in a fixed cell, 3 runs (3 atoms, 8×8×8 k-mesh, 1 step): 8 s each on 4 vCPUs (Intel Xeon), summing to 24 s.", "r²SCAN+rVV10 single point with band energies, 3 runs (3 atoms, 7×7×7 k-mesh, bands at 20 k-points): 8 s each on 4 vCPUs (Intel Xeon), summing to 24 s.", "Together these used 3.2 vCPU-minutes."]}}